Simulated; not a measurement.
{"material": "Li2BaMg2Si2", "space_group": "R-3m (166)", "method": "Plane-wave PAW DFT in our DFT code, on a perfect, fully ordered crystal, which may really be disordered, or stable only at another pressure or temperature. The main method, r²SCAN, relaxed it at 0 K within its space group, and searched its primitive cell for a lower electronic or magnetic state. Its Fermi surface is in r²SCAN, PBEsol, LAK (the meta-GGA of Lebeda, Aschebrock and Kümmel), HSE06 and r²SCAN with spin–orbit coupling, all from that structure and any moments, with no further search. Spin–orbit coupling is left out unless it's named. The interpolated bands were cut into sheets at a row of energies, for a thermal mean at 295 K, and Chambers's formula was summed over the electrons' semiclassical orbits on them, without magnetic breakdown. Except in any section on phonons, the scattering isn't calculated. Every state is assumed to have either the same mean free path λ or the same relaxation time, whose size then cancels from the weak-field Hall coefficient.", "definitions": "The Hall tensor R is that of E = (R B) × J, and is negative for electrons. Its mean is a third of its trace. The Hall density is 1/|eR|, from that mean, and counts the carriers only for a single round pocket. ρλ is the resistivity times an equal path, and its mean is that of the mean conductivity. The Hall mobility is the size of the mean R over the mean resistivity, so in an anisotropic metal it mixes directions. It's left out where the anisotropy is extreme, or puts it above the mobility for every choice of axes. The ballistic conductance is per area of the named plane. x lies along a, y in the plane of a and b, and z at right angles to both.", "tests": "Our tests, as shares of a Hall tensor's largest component (or of 0.5e-10 m³/C, if that is more), for assumed scattering: in the main method, finer meshes and sheets moved about 4,000 metals' tensors at 0 K by a median 0.3%, about one in 100 by over 10%, and the worst by 56%. Our own sum over the triangles stands in for the orbits where the usual sheets failed, where ρλ differs over tenfold between directions, or where the tensors at 0 and 295 K lie very far apart. In PBEsol, VASP with BoltzTraP2 repeated 131 cells of up to 8 atoms within a median 2.5% for equal paths and 5% for equal times, though a tenth were over about 20% off, and the worst 73%. The finer settings moved the mean transverse magnetoresistance at 100 T nm by a median 0.3% of itself and up to 20%, where it's over 0.001%. HSE06's k-mesh is twice as coarse as the others', and neither it nor the phonons' meshes were tested.", "lab_check": "Our Hall coefficients missed their lab check, which was fixed beforehand for equal paths. In 15 nonmagnetic compounds at room temperature, two of them silicides and none an aluminide, the main method's differed from the measured ones by a median 59%, with one sign wrong, and 5 of 14 elements' signs were wrong too. For equal times the compounds' differed by 57%, with no sign wrong. With the phonons' own scattering they differed by 39%, with no sign wrong, in the 14 that gave a value. Most of the measurements are of films or were read off figures, and three doubtful ones were left out. Other studies of three of our worst misses, which we looked for only afterwards, differ from those used by up to tenfold and lie nearer to ours, so these figures may overstate our errors up to twofold.", "doubts": ["Some of these results are doubtful; see the notes after them."], "with_the_phonons'_scattering": "Its phonons weren't calculated, so its stability is unchecked too.", "Hall_coefficient_at_295_K_for_assumed_scattering_1e-10_m3_C": {"r²SCAN": {"equal_mean_free_paths": {"field along a": -144.0, "field along c": 100.0, "mean": -62.6}, "equal_relaxation_times": {"field along a": -137.0, "field along c": 110.0, "mean": -54.9}}, "PBEsol": {"equal_mean_free_paths": {"field along a": -30.5, "field along c": 20.9, "mean": -13.4}, "equal_relaxation_times": {"field along a": -31.6, "field along c": 22.7, "mean": -13.5}}, "r²SCAN with spin–orbit coupling": {"equal_mean_free_paths": {"field along a": -147.0, "field along c": 85.0, "mean": -69.4}, "equal_relaxation_times": {"field along a": -147.0, "field along c": 81.9, "mean": -71.0}}}, "no_result": {"LAK": "It has a gap, or at least no Fermi surface that could be resolved at 0 K.", "HSE06": "It has a gap, or at least no Fermi surface that could be resolved at 0 K."}, "its_mean_for_equal_paths": {"sign": "All 3 methods with a value have it negative, though they share that assumption.", "range_across_methods_1e-10_m3_C": 56.0, "as_percent_of_their_mean_size": 120.0}, "from_that_mean": {"r²SCAN": {"sign": "as of electrons", "Hall_density_1e22_per_cm3": 0.0996, "Hall_density_per_atom": 0.0224, "Hall_mobility_for_each_nm_of_path_cm2_V_s": 2.2}, "PBEsol": {"sign": "as of electrons", "Hall_density_1e22_per_cm3": 0.466, "Hall_density_per_atom": 0.105, "Hall_mobility_for_each_nm_of_path_cm2_V_s": 1.48}, "r²SCAN with spin–orbit coupling": {"sign": "as of electrons", "Hall_density_1e22_per_cm3": 0.0899, "Hall_density_per_atom": 0.0202, "Hall_mobility_for_each_nm_of_path_cm2_V_s": 2.4}}, "by_band_in_r²SCAN_for_equal_paths": {"about": "The bands near the Fermi level, upwards in energy, but for those with next to no part. Two that a screw axis sticks together on a face of the zone count as one.", "bands": [{"percent_of_the_conductivity": 10.6, "part_of_the_mean_Hall_coefficient_1e-10_m3_C": 65.3}, {"percent_of_the_conductivity": 35.8, "part_of_the_mean_Hall_coefficient_1e-10_m3_C": 125.0}, {"percent_of_the_conductivity": 53.6, "part_of_the_mean_Hall_coefficient_1e-10_m3_C": -253.0}]}, "magnetoresistance": {"about": "The rise of the resistivity in a field, in % and to no finer than 0.001, for equal paths. It depends only on the field times the path. A mean is over fields and currents along x, y and z. These values have no lab check.", "transverse_mean": {"r²SCAN": {"100 T nm": 4.8, "1000 T nm": 210.0}, "PBEsol": {"100 T nm": 2.2, "1000 T nm": 99.0}, "r²SCAN with spin–orbit coupling": {"100 T nm": 4.5, "1000 T nm": 210.0}}, "longitudinal_mean": {"r²SCAN": {"100 T nm": 1.7, "1000 T nm": 29.0}, "PBEsol": {"100 T nm": 0.73, "1000 T nm": 18.0}, "r²SCAN with spin–orbit coupling": {"100 T nm": 1.5, "1000 T nm": 28.0}}, "in_r²SCAN_at_100_T_nm": {"field along x": {"current along x": 1.6, "current along y": 4.3, "current along z": 3.8}, "field along y": {"current along x": 4.3, "current along y": 1.6, "current along z": 3.8}, "field along z": {"current along x": 6.4, "current along y": 6.4, "current along z": 2.0}}}, "Fermi_surface": {"r²SCAN": {"rho_lambda_1e-16_ohm_m2": {"along a": 275.0, "along c": 307.0, "mean": 285.0}, "mean_speed_1e5_m_s": 2.74, "ballistic_conductance_1e15_S_m2": {"(0001)": 0.0255, "(10-10)": 0.0271, "(11-20)": 0.0271, "(10-11)": 0.027}}, "PBEsol": {"rho_lambda_1e-16_ohm_m2": {"along a": 87.5, "along c": 97.8, "mean": 90.7}, "mean_speed_1e5_m_s": 3.87, "ballistic_conductance_1e15_S_m2": {"(0001)": 0.0802, "(10-10)": 0.0851, "(11-20)": 0.0855, "(10-11)": 0.0851}}, "r²SCAN with spin–orbit coupling": {"rho_lambda_1e-16_ohm_m2": {"along a": 281.0, "along c": 308.0, "mean": 289.0}, "mean_speed_1e5_m_s": 2.71, "ballistic_conductance_1e15_S_m2": {"(0001)": 0.0253, "(10-10)": 0.0266, "(11-20)": 0.0266, "(10-11)": 0.0265}}}, "at_0_K": {"Hall_coefficient_1e-10_m3_C": {"r²SCAN": {"equal_mean_free_paths": {"field along a": -173.0, "field along c": 121.0, "mean": -75.1}, "equal_relaxation_times": {"field along a": -180.0, "field along c": 135.0, "mean": -74.8}}, "PBEsol": {"equal_mean_free_paths": {"field along a": -31.2, "field along c": 21.1, "mean": -13.7}, "equal_relaxation_times": {"field along a": -32.0, "field along c": 24.5, "mean": -13.2}}, "LAK": "It has a gap, or at least no Fermi surface that could be resolved at 0 K.", "HSE06": "It has a gap, or at least no Fermi surface that could be resolved at 0 K.", "r²SCAN with spin–orbit coupling": {"equal_mean_free_paths": {"field along a": -179.0, "field along c": 104.0, "mean": -84.3}, "equal_relaxation_times": {"field along a": -201.0, "field along c": 74.8, "mean": -109.0}}}, "largest_change_of_a_component_with_finer_meshes_and_sheets_in_r²SCAN": {"equal_mean_free_paths": {"1e-10_m3_C": 0.75, "percent_of_the_largest_component": 0.4}, "equal_relaxation_times": {"1e-10_m3_C": 0.48, "percent_of_the_largest_component": 0.3}}}, "copper_calculated_likewise": {"Hall_coefficient_at_295_K_1e-10_m3_C": {"with_the_phonons'_scattering": {"r²SCAN": -0.399, "PBEsol": -0.389, "RPBE": -0.477}, "equal_mean_free_paths": {"r²SCAN": -0.357, "PBEsol": -0.358, "LAK": -0.35, "HSE06": -0.375}, "equal_relaxation_times": {"r²SCAN": -0.452, "PBEsol": -0.453, "LAK": -0.444, "HSE06": -0.472}}, "transverse_magnetoresistance_at_100_T_nm_percent": {"r²SCAN": 0.027, "PBEsol": 0.027, "LAK": 0.027, "HSE06": 0.028}}, "structure_in_r²SCAN": {"conventional_cell": {"lengths_A": [4.5677, 4.5677, 26.1801], "angles_deg": [90.0, 90.0, 120.0]}, "primitive_vectors_A": [[2.2838, 1.3186, 8.7267], [-2.2838, 1.3186, 8.7267], [0.0, -2.6371, 8.7267]], "fractional_sites": [["Li", 0.4303, 0.4303, 0.4303], ["Li", 0.5697, 0.5697, 0.5697], ["Ba", 0.0, 0.0, 0.0], ["Mg", 0.1358, 0.1358, 0.1358], ["Mg", 0.8642, 0.8642, 0.8642], ["Si", 0.2413, 0.2413, 0.2413], ["Si", 0.7587, 0.7587, 0.7587]]}, "notes_on_the_results": {"doubts": ["In r²SCAN and r²SCAN with spin–orbit coupling its Fermi surface is small, so a slight shift of its bands or slight doping could change these values greatly.", "It has a gap, or nearly one, in LAK and HSE06, so it may be no metal. A hybrid's coarse mesh can open a false gap.", "In r²SCAN its bands' parts of the mean Hall coefficient for equal paths nearly cancel, so unequal scattering could change even its sign."]}, "run_times": ["r²SCAN relaxation of the crystal, with a search for lower electronic states, in our DFT code (7 atoms): 137 s on 32 vCPUs (Intel Xeon).", "r²SCAN Fermi sheets at 295 K, with their orbits in a magnetic field, in our DFT code (7 atoms): 62 s on 16 vCPUs (Intel Xeon).", "r²SCAN Fermi sheets at 0 K, with their orbits in a magnetic field, in our DFT code, 2 runs (7 atoms): 21 to 51 s each on 16 vCPUs (Intel Xeon).", "PBEsol Fermi sheets at 295 K, with their orbits in a magnetic field, in our DFT code (7 atoms): 33 s on 16 vCPUs (AMD EPYC).", "PBEsol Fermi sheets at 0 K, with their orbits in a magnetic field, in our DFT code (7 atoms): 23 s on 16 vCPUs (Intel Xeon).", "LAK Fermi sheets at 295 K, with their orbits in a magnetic field, in our DFT code (7 atoms): 75 s on 16 vCPUs (Intel Xeon).", "LAK Fermi sheets at 0 K, with their orbits in a magnetic field, in our DFT code (7 atoms): 22 s on 16 vCPUs (AMD EPYC).", "HSE06 Fermi sheets at 295 K, with their orbits in a magnetic field, in our DFT code (7 atoms): 139 s on 16 vCPUs (Intel Xeon).", "HSE06 Fermi sheets at 0 K, with their orbits in a magnetic field, in our DFT code (7 atoms): 64 s on 16 vCPUs (Intel Xeon).", "r²SCAN with spin–orbit coupling Fermi sheets at 295 K, with their orbits in a magnetic field, in our DFT code (7 atoms): 88 s on 16 vCPUs (AMD EPYC).", "r²SCAN with spin–orbit coupling Fermi sheets at 0 K, with their orbits in a magnetic field, in our DFT code (7 atoms): 63 s on 16 vCPUs (Intel Xeon)."]}